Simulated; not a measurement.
{"formula": "Ca0.25Sr0.75Rh2Ge2", "space_group": "I4/mmm", "property": "random alloy", "of": {"alloy": "Ca1-xSrxRh2Ge2", "x": 0.75}, "method": {"name": "r²SCAN on a special quasirandom cell of 80 atoms, at 0 K and without the entropy of mixing", "program": "The DFT code, and icet 4.0 for the arrangement", "known_error": "We have no test on such alloys, and in our tests on eight alloys of two metals, the mixing energy missed the measured or fitted one by 17 meV per atom on average, and by 48 in Cu–Au."}, "notes": ["In our tests two codes' mixing energies differed by up to 1.3 meV per atom, which here would be 0.03 eV in the interaction parameter.", "Neither end member was found to have moments, and the cell was calculated without spin.", "The cell holds only 4 Ca atoms, so it is a rough stand-in for a random alloy.", "The distances are means over each shared site's 16 nearest atoms.", "The formation energy is relative to fcc Sr (ferromagnetic in r²SCAN, unlike the real metal; the moments lower that metal by about 8 meV per Sr atom), fcc Ca, fcc Rh and diamond Ge."], "values": {"mixing_energy_meV_per_atom": 3.1, "interaction_parameter_eV_per_shared_site": 0.083, "formation_energy_eV_per_atom": -0.851, "density_g_per_cm3": 7.56, "volume_Å3_per_atom": 18.76, "volume_above_vegards_law_percent": -0.1, "mean_nearest_neighbour_distances_Å": {"Ca–Rh": 3.38, "Ca–Ge": 3.26, "Sr–Rh": 3.41, "Sr–Ge": 3.28}}, "structure": {"cell": {"a": 4.18, "c": 10.735}, "sites": [[{"Ca": 0.25, "Sr": 0.75}, "2a", 0, 0, 0], ["Rh", "4d", 0, 0.5, 0.25], ["Ge", "4e", 0, 0, 0.3682]], "relaxed_in": "r²SCAN", "starting_structure": "one between the relaxed CaRh2Ge2 and SrRh2Ge2, both begun in the structure of CaRh2Ge2, which is a calculated one from the Materials Project"}, "ground_state": {"method": "r²SCAN", "program": "dft", "energy_above_hull_meV_per_atom": 3}, "notes_on_the_results": {"notes": ["The mixing energy takes the end members on the cell's own k-points, and would be 3.3 meV per atom with them on their usual meshes. In our tests on small cells of metals, the k-points left errors of up to 4 meV per atom in the mixing energy.", "The structure is the supercell's average, in CaRh2Ge2's symmetry, and the atoms lie up to 0.06 Å from its sites. A learned potential took the relaxation's first steps, and DFT finished it."]}, "run_times": {"this_property": ["r²SCAN single point, 5 runs (5 atoms): from 8 s (128 k-points, spin-polarised) to 12 s (972 k-points) on 4 vCPUs (AMD EPYC), summing to 48 s.", "r²SCAN relaxation, 2 runs (5 atoms): 14 s (512 k-points, 6 steps) and 14 s (972 k-points, 5 steps) on 4 vCPUs (AMD EPYC).", "r²SCAN single point with band energies (5 atoms, 512 k-points, bands at 210 k-points): 17 s on 4 vCPUs (AMD EPYC).", "The learned potential PET-MAD, first guess at the structure, which DFT may not use (5 atoms): 19 s on 4 vCPUs (AMD EPYC).", "r²SCAN single point, 7 runs (5 atoms): from 6 s (400 k-points, light settings) to 22 s (1,152 k-points) on 4 vCPUs (AMD EPYC), summing to 83 s.", "r²SCAN single point (80 atoms, 72 k-points): 7.1 min on 16 vCPUs (AMD EPYC).", "r²SCAN relaxation (5 atoms, 400 k-points, 6 steps): 12 s on 4 vCPUs (AMD EPYC).", "r²SCAN relaxation (80 atoms, 36 k-points, 5 steps): 5.8 min on 16 vCPUs (AMD EPYC).", "r²SCAN single point with band energies (5 atoms, 512 k-points, bands at 187 k-points): 14 s on 4 vCPUs (AMD EPYC).", "The learned potential PET-MAD, relaxations of the shaken end members, with the choice of their supercell (80 atoms): 47 s on 4 vCPUs (AMD EPYC).", "icet and the learned potential PET-MAD, search for a special quasirandom structure, and its relaxation to start DFT from (80 atoms): 42 s on 4 vCPUs (AMD EPYC).", "Together these used 3.8 vCPU-hours.", "Its runs, timed or not, include those on its pure end members."]}}